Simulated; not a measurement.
{"formula": "K3Al4(PO4)2F9", "space_group": "P2_1/m", "property": "relaxed structure and formation energy", "method": {"name": "r²SCAN", "program": "dft", "known_error": "On oxides and halides in our tests, it missed measured formation enthalpies by 0.07 eV per atom and volumes by 1% on average. Its competing phases and elements may have used any of our builds. Put on one zero, their energies agreed within 0.13 meV per atom in nine of ten, but about one magnetic run in fifty ended in another state."}, "notes": ["A learned potential took the relaxation's first steps, and DFT finished it. No distortion of lower symmetry was looked for, except any that an order of spins or orbitals brings, so the crystal may be unstable against one.", "The hull is built from a list of measured and predicted phases of these elements, in the same method. Most of those were relaxed by a learned potential and then loosely by DFT, which in a few left the potential's cell as it was.", "A label such as K1 counts that element's sites, in the structure's order.", "Our list of phases has no other structure of this formula, so none was compared.", "The gap in r²SCAN is typically 20 to 30% too narrow, by our tests."], "values": {"formation_energy_eV_per_atom": -3.286, "energy_above_hull_meV_per_atom": 0, "cohesive_energy_eV_per_atom": 5.38, "band_gap_eV": 6.42, "gap_is_direct": true, "least_direct_gap_eV": 6.42, "density_g_per_cm3": 2.98, "volume_Å3_per_atom": 12.56, "magnetic_order": "none", "dimensions_of_bonding": 3, "is_polar": false, "nearest_neighbours_Å": {"P–O": 1.53, "Al–F": 1.77, "K–F": 2.65}, "neighbours": {"K1": "5 F at 2.70 to 3.07 Å and 4 O (2 at 2.79 and 2 at 3.14 Å) [2 more F at 3.23 Å]", "K2": "7 F at 2.65 to 3.47 Å and 6 O (3 at 2.84 to 2.93 and 3 at 3.34 to 3.37 Å) [1 more F at 3.75 Å]", "Al1, Al2 and Al3": "4 F at 1.77 to 1.88 Å and 2 O at 1.82 to 1.84 Å [AlF₄O₂ octahedron, angles 84 to 101°]", "P": "4 O (3 at 1.53 and 1 at 1.54 Å)", "O1": "1 P at 1.54 Å, 1 Al at 1.84 Å (P–O–Al 135°) and 2 K at 2.79 and 2.93 Å", "O2": "1 P at 1.53 Å, 1 Al at 1.84 Å (P–O–Al 135°) and 3 K (1 at 2.93, 1 at 3.36 and 1 at 3.37 Å)", "O3": "1 P at 1.53 Å, 1 Al at 1.84 Å (P–O–Al 135°) and 2 K at 3.14 and 3.34 Å", "O4": "1 P at 1.53 Å, 1 Al at 1.82 Å (P–O–Al 140°) and 1 K at 2.84 Å", "F1, F2 and F3": "2 Al at 1.80 to 1.85 Å (131 to 146° apart) and 1 K at 2.77 to 3.07 Å", "F4": "2 Al at 1.83 and 1.88 Å (145° apart) and 2 K at 3.14 and 3.23 Å", "F5": "1 Al at 1.77 Å and 3 K (1 at 2.65, 1 at 2.70 and 1 at 2.87 Å)", "F6": "2 Al at 1.84 and 1.86 Å (145° apart) and 1 K at 3.25 Å"}, "shortest_distances_of_other_pairs_Å": {"Al–Al": 3.32, "K–Al": 3.49, "K–P": 3.57}, "lowest_mixture_of_other_formulas": [{"formula": "KAlF4", "space_group": "P2_1/m", "share_of_atoms": 0.519, "formation_energy_eV_per_atom": -3.653, "structure_is_from": "the Materials Project"}, {"formula": "K3Al5(PO4)6", "space_group": "C2/c", "share_of_atoms": 0.365, "formation_energy_eV_per_atom": -2.801, "structure_is_by_analogy": true}, {"formula": "AlPO4", "space_group": "P3_221", "share_of_atoms": 0.115, "formation_energy_eV_per_atom": -2.86, "structure_is_from": "the Materials Project"}], "energy_above_that_mixture_meV_per_atom": -36}, "measured": ["Measured at an unlisted temperature: a = 6.721 Å, b = 13.856 Å, c = 7.276 Å and β = 105.93° (Massa et al., Acta Crystallographica C, 1995; COD 2003643). The relaxed volume is 0.2% larger. In the measured cell, the relaxed fractional coordinates put every atom within 0.03 Å of its measured place.", "Measured: volume 12.53 Å³/atom (293 K, diffraction)."], "structure": {"cell": {"a": 6.725, "b": 13.881, "c": 7.274, "beta": 105.89}, "sites": [["K", "2e", 0.0786, 0.25, 0.0429], ["K", "4f", 0.1866, 0.5102, 0.2912], ["Al", "2e", 0.0265, 0.25, 0.5523], ["Al", "2e", 0.5167, 0.25, 0.5395], ["Al", "4f", 0.3276, 0.6224, 0.8182], ["P", "4f", 0.3463, 0.1017, 0.7858], ["O", "4f", 0.1362, 0.154, 0.7245], ["O", "4f", 0.3146, 0.5018, 0.7095], ["O", "4f", 0.4215, 0.1038, 0.0043], ["O", "4f", 0.4978, 0.6505, 0.3024], ["F", "2e", 0.2355, 0.25, 0.4367], ["F", "2e", 0.6764, 0.25, 0.1088], ["F", "2e", 0.7956, 0.25, 0.6327], ["F", "4f", 0.0908, 0.6567, 0.6222], ["F", "4f", 0.1553, 0.592, 0.9551], ["F", "4f", 0.4722, 0.6614, 0.6461]], "relaxed_in": "r²SCAN", "before_relaxation": {"source": "a measured one from the Crystallography Open Database", "space_group": "P2_1/m", "cell": {"a": 6.721, "b": 13.856, "c": 7.276, "beta": 105.93}, "sites": [["K", "2e", 0.0828, 0.25, 0.0427], ["K", "4f", 0.1893, 0.5086, 0.2924], ["Al", "2e", 0.026, 0.25, 0.5511], ["Al", "2e", 0.5165, 0.25, 0.5383], ["Al", "4f", 0.3278, 0.6225, 0.8189], ["P", "4f", 0.3467, 0.1021, 0.7852], ["O", "4f", 0.1368, 0.1541, 0.7235], ["O", "4f", 0.3159, 0.5016, 0.711], ["O", "4f", 0.4227, 0.1046, 0.003], ["O", "4f", 0.4986, 0.6507, 0.3036], ["F", "2e", 0.2346, 0.25, 0.4355], ["F", "2e", 0.6765, 0.25, 0.1093], ["F", "2e", 0.7953, 0.25, 0.6309], ["F", "4f", 0.0918, 0.6566, 0.6224], ["F", "4f", 0.1557, 0.5918, 0.955], ["F", "4f", 0.4727, 0.6615, 0.647]]}}, "notes_on_the_results": {"notes": ["Through their 2 O and 4 F, Al1 and Al2 each share corners with 4 Al (Al–F–Al 131 to 145°) and 2 P. Through its 2 O and 4 F, Al3 shares corners with 3 Al (Al–F–Al 145 to 146°) and 2 P. Through its 4 O, P shares corners with 4 Al. That count leaves out K.", "The formation energy is relative to bcc K, fcc Al, black P (measured enthalpies usually start from red P or else from white P, which lies higher), O₂ molecules and F₂ molecules.", "The relaxed crystal is itself among the listed phases, one from the Materials Project, and the Materials Project or the COD lists a sample in its space group.", "No moments survive from a start with parallel spins.", "The band gap is direct, at Γ. The valence bands are as high at the zone-boundary point k = (0.5, 0, 0), to within 0.01 eV. Here k is in the reciprocal axes of the conventional cell."]}, "run_times": {"relaxation_and_ground_state": ["The learned potential PET-MAD, first guess at the structure, which DFT may not use (52 atoms): 19 s on 4 vCPUs (AMD EPYC).", "r²SCAN single point, 2 runs (52 atoms): 19 s (20 k-points, spin-polarised) and 19 s (60 k-points) on 16 vCPUs (AMD EPYC).", "r²SCAN relaxation (52 atoms, 20 k-points, 6 steps): 21 s on 16 vCPUs (AMD EPYC).", "r²SCAN single point with band energies, 2 runs (52 atoms, 20 k-points): 20 s (bands at 20 k-points) and 35 s (bands at 49 k-points) on 16 vCPUs (AMD EPYC).", "Together these used 32 vCPU-minutes."]}}